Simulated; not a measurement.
{"formula": "BiGaO3", "space_group": "Pnma", "property": "phonon spectrum", "method": {"name": "harmonic phonons by finite displacements in r²SCAN", "program": "Our DFT code for the forces and phonopy 4.13 for the interpolation, with our own scripts for the force constants and sums", "known_error": "In our tests of r²SCAN, 11 of 136 crystals with a measured structure had an imaginary mode, and in 7 crystals whose lowest mode was at 20i to 73i cm⁻¹, VASP's lay within 9 cm⁻¹ of it."}, "notes": ["The force constants are from frozen waves at 8 distinct wavevectors, on a superlattice that is at least 10 Å across.", "The LO–TO splitting is from Born charges and ε∞ found by perturbation theory in our DFT code with r²SCAN.", "The zone's boundary is listed only where a wave doubles the cell.", "The dispersion's lines are in the reciprocal axes of the conventional cell, and run from Γ up to the wave that doubles the primitive cell. A point with * is interpolated, which is least sure for the lowest branches, and can make a real mode imaginary. At ζ = 0 the longitudinal modes have their shift for that direction.", "A negative frequency is an imaginary one.", "Wavevectors q are in the reciprocal axes of the conventional cell.", "The vibrations are calculated without spin–orbit coupling, which can shift them with such heavy atoms.", "The remaining notes are on the crystal's structure and ground state.", "With spin–orbit coupling a gap in r²SCAN is usually too narrow, so it needn't be nearer the real one than the gap without."], "caution": "Some of these results are doubtful; see the notes after them.", "structure": {"cell": {"a": 5.574, "b": 7.742, "c": 5.408}, "sites": [["Bi", "4c", 0.0472, 0.25, 0.493], ["Ga", "4a", 0, 0, 0], ["O", "4c", 0.4769, 0.25, 0.5863], ["O", "8d", 0.2038, 0.5417, 0.7005]], "relaxed_in": "r²SCAN", "starting_structure": "a calculated one from the Open Quantum Materials Database"}, "values": {"has_imaginary_modes": true, "most_imaginary_frequency_cm-1": -58, "most_imaginary_at": "q = (0, 1/2, 1/2)", "highest_frequency_cm-1": 654, "optical_frequencies_at_gamma_cm-1": [-53, 47, 56, 59, 69, 72, 80, 83, 90, 106, 110, 139, 144, 158, 186, 190, 213, 215, 219, 225, 231, 233, 240, 247, 263, 270, 273, 275, 285, 287, 293, 305, 313, 317, 322, 325, 331, 350, 363, 369, 370, 370, 377, 402, 411, 459, 497, 506, 506, 512, 519, 541, 544, 549, 582, 620, 654], "frequencies_at_zone_boundary_cm-1": {"q = (0, 1/2, 1/2)": [-58, -58, 51, 51, 70, 70, 79, 79, 80, 80, 82, 82, 113, 113, 166, 166, 179, 179, 197, 197, 215, 215, 219, 219, 244, 244, 250, 250, 256, 256, 267, 267, 286, 286, 288, 288, 322, 322, 327, 327, 367, 367, 377, 377, 460, 460, 460, 460, 474, 474, 476, 476, 504, 504, 531, 531, 630, 630, 633, 633], "q = (1/2, 0, 0)": [-23, -23, 56, 56, 64, 64, 73, 73, 73, 73, 98, 98, 148, 148, 169, 169, 169, 169, 188, 188, 205, 205, 221, 221, 234, 234, 247, 247, 250, 250, 264, 264, 302, 302, 312, 312, 325, 325, 366, 366, 371, 371, 380, 380, 437, 437, 461, 461, 463, 463, 491, 491, 513, 513, 540, 540, 605, 605, 634, 634], "q = (1/2, 1/2, 1/2)": [13, 13, 13, 13, 60, 60, 60, 60, 99, 99, 99, 99, 150, 150, 150, 150, 168, 168, 168, 168, 208, 208, 208, 208, 250, 250, 250, 250, 263, 263, 263, 263, 295, 295, 295, 295, 333, 333, 333, 333, 373, 373, 373, 373, 458, 458, 458, 458, 498, 498, 498, 498, 523, 523, 523, 523, 618, 618, 618, 618], "q = (0, 0, 1/2)": [30, 30, 36, 36, 64, 64, 69, 69, 82, 82, 94, 94, 122, 122, 139, 139, 187, 187, 194, 194, 203, 203, 214, 214, 243, 243, 245, 245, 255, 255, 265, 265, 288, 288, 308, 308, 338, 338, 358, 358, 364, 364, 364, 364, 417, 417, 456, 456, 456, 456, 507, 507, 529, 529, 535, 535, 606, 606, 641, 641], "q = (1/2, 1/2, 0)": [39, 39, 39, 39, 65, 65, 65, 65, 93, 93, 93, 93, 160, 160, 160, 160, 177, 177, 177, 177, 215, 215, 215, 215, 247, 247, 247, 247, 255, 255, 255, 255, 300, 300, 300, 300, 348, 348, 348, 348, 371, 371, 371, 371, 466, 466, 466, 466, 477, 477, 477, 477, 500, 500, 500, 500, 629, 629, 629, 629], "q = (1/2, 0, 1/2)": [40, 40, 48, 48, 49, 49, 56, 56, 69, 69, 124, 124, 154, 154, 155, 155, 184, 184, 186, 186, 209, 209, 211, 211, 226, 226, 247, 247, 249, 249, 282, 282, 285, 285, 316, 316, 338, 338, 350, 350, 369, 369, 372, 372, 377, 377, 492, 492, 500, 500, 502, 502, 540, 540, 543, 543, 581, 581, 629, 629], "q = (0, 1/2, 0)": [50, 50, 53, 53, 57, 57, 77, 77, 90, 90, 104, 104, 115, 115, 135, 135, 190, 190, 208, 208, 213, 213, 225, 225, 247, 247, 252, 252, 267, 267, 269, 269, 291, 291, 298, 298, 336, 336, 343, 343, 364, 364, 389, 389, 395, 395, 442, 442, 480, 480, 499, 499, 520, 520, 540, 540, 587, 587, 645, 645]}, "dispersion_cm-1": {"(ζ, 0, 0)": {"ζ = 0": [-53, 0, 0, 0, 47, 56, 59, 69, 72, 83, 84, 90, 106, 139, 144, 158, 163, 186, 190, 213, 215, 225, 229, 231, 233, 240, 263, 270, 273, 275, 285, 287, 293, 305, 313, 317, 322, 325, 331, 350, 363, 369, 370, 370, 373, 402, 411, 459, 465, 497, 506, 512, 514, 541, 544, 549, 582, 591, 620, 654], "ζ = 1/4*": [-34, 18, 33, 51, 62, 63, 66, 76, 79, 80, 82, 102, 112, 113, 155, 167, 174, 183, 192, 204, 205, 224, 226, 231, 234, 240, 241, 255, 258, 265, 268, 284, 295, 303, 316, 319, 324, 326, 341, 356, 365, 375, 385, 390, 395, 401, 422, 458, 470, 487, 499, 504, 516, 535, 539, 540, 594, 606, 616, 650], "ζ = 1/2": [-23, -23, 56, 56, 64, 64, 73, 73, 73, 73, 98, 98, 148, 148, 169, 169, 169, 169, 188, 188, 205, 205, 221, 221, 234, 234, 247, 247, 250, 250, 264, 264, 302, 302, 312, 312, 325, 325, 366, 366, 371, 371, 380, 380, 437, 437, 461, 461, 463, 463, 491, 491, 513, 513, 540, 540, 605, 605, 634, 634]}, "(0, ζ, 0)": {"ζ = 0": [0, 0, 0, 47, 56, 59, 69, 72, 80, 83, 90, 106, 110, 139, 144, 155, 169, 186, 190, 213, 215, 219, 225, 231, 240, 247, 262, 270, 273, 275, 285, 287, 293, 300, 305, 313, 317, 322, 325, 350, 363, 369, 370, 370, 377, 402, 411, 459, 489, 497, 506, 506, 519, 521, 541, 549, 582, 588, 620, 654], "ζ = 1/4*": [31, 35, 47, 55, 56, 65, 68, 73, 79, 84, 91, 101, 114, 132, 138, 153, 176, 190, 197, 212, 214, 217, 224, 228, 243, 243, 263, 267, 268, 269, 277, 280, 289, 292, 299, 305, 324, 333, 337, 346, 363, 367, 379, 380, 393, 398, 407, 465, 486, 492, 496, 504, 519, 521, 537, 546, 584, 588, 630, 652], "ζ = 1/2": [50, 50, 53, 53, 57, 57, 77, 77, 90, 90, 104, 104, 115, 115, 135, 135, 190, 190, 208, 208, 213, 213, 225, 225, 247, 247, 252, 252, 267, 267, 269, 269, 291, 291, 298, 298, 336, 336, 343, 343, 364, 364, 389, 389, 395, 395, 442, 442, 480, 480, 499, 499, 520, 520, 540, 540, 587, 587, 645, 645]}, "(0, 0, ζ)": {"ζ = 0": [-53, 0, 0, 0, 47, 56, 69, 72, 80, 82, 90, 106, 110, 139, 144, 158, 166, 186, 190, 215, 217, 219, 231, 233, 240, 247, 263, 270, 273, 275, 277, 287, 293, 305, 312, 313, 317, 322, 325, 331, 363, 369, 370, 370, 377, 402, 411, 457, 497, 506, 506, 512, 519, 526, 541, 544, 582, 588, 620, 654], "ζ = 1/4*": [-33, 35, 50, 51, 59, 62, 69, 72, 79, 83, 84, 99, 106, 118, 161, 163, 170, 172, 185, 203, 207, 216, 232, 236, 240, 248, 249, 257, 260, 263, 270, 279, 291, 295, 296, 316, 335, 340, 340, 341, 347, 368, 370, 380, 389, 398, 411, 474, 485, 499, 501, 506, 521, 528, 531, 540, 592, 613, 617, 652], "ζ = 1/2": [30, 30, 36, 36, 64, 64, 69, 69, 82, 82, 94, 94, 122, 122, 139, 139, 187, 187, 194, 194, 203, 203, 214, 214, 243, 243, 245, 245, 255, 255, 265, 265, 288, 288, 308, 308, 338, 338, 358, 358, 364, 364, 364, 364, 417, 417, 456, 456, 456, 456, 507, 507, 529, 529, 535, 535, 606, 606, 641, 641]}}, "density_of_states": {"bin_width_cm-1": 40, "percent_of_modes": [3, 10, 7, 4, 8, 9, 10, 7, 7, 7, 3, 4, 8, 4, 1, 5, 1], "percent_imaginary": 1.1}, "mean_frequency_cm-1": null, "zero_point_energy_meV_per_atom": null, "vibrational_entropy_J_per_K_mol_atoms": null, "isochoric_heat_capacity_J_per_K_mol_atoms": null}, "ground_state": {"method": "r²SCAN", "program": "our DFT code", "energy_above_hull_meV_per_atom": 74, "magnetic_order": "none"}, "notes_on_the_results": {"notes": ["There are imaginary modes at 3 of the 8 wavevectors that were calculated. The lowest calculated mode is 58i cm⁻¹ at q = (0, 1/2, 1/2). It has 64% of its kinetic energy on Bi and 35% on O. O moves furthest. So the crystal would distort at 0 K, unless zero-point motion prevents it. Heat can make such a structure stable, which harmonic phonons can't show.", "The optical frequencies at Γ are without the shift of the longitudinal modes, which takes none above the highest.", "The sums over the modes don't count as values, since they need every mode to be real. With every imaginary mode, which is 1.1% of all, taken as a real one of the same size, the sums over the zone give a mean frequency of 288 cm⁻¹, a zero-point energy of 53.6 meV per atom, and at 298 K an entropy of 25.4 and a heat capacity of 20.6 J/(K·mol of atoms). The lowest gap in the spectrum runs from 549 to 581 cm⁻¹.", "The remaining notes are on the crystal's structure and ground state.", "Another structure of this formula, a measured one (COD 4002370) in space group Pcca, lies 59 meV per atom below the crystal.", "Without spin–orbit coupling, a wide gap in r²SCAN of an oxide of Bi is typically within about 10% of the measured edge of absorption."]}, "run_times": {"this_property": ["Our DFT code, r²SCAN single point, 21 runs (20 atoms, 64 k-points): 17 to 90 s each on 4 vCPUs, summing to 19 min.", "Our DFT code, r²SCAN single point, 60 runs (40 atoms, 32 k-points): 18 to 66 s each on 16 vCPUs, summing to 41 min.", "Our DFT code, r²SCAN DFPT permittivity and Born charges with their ground state (20 atoms, 36 k-points, further k-points of its own for the field's response): 20 s on 16 vCPUs (Intel Xeon).", "phonopy, phonon spectrum and thermal properties from given force constants (20 atoms): 9 s on 4 vCPUs (Intel Xeon).", "phonopy, phonon density of states from given force constants (20 atoms): 2 s on 4 vCPUs (Intel Xeon).", "phonopy, phonon dispersion from given force constants (20 atoms): 2 s on 4 vCPUs (Intel Xeon).", "Together these used 12 vCPU-hours."]}}